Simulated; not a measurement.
{"formula": "Zn4B2O7", "space_group": "C2", "property": "refractive index and optical absorption", "method": {"name": "r²SCAN by independent particles, moved to HSE06's gap, without excitons, local fields, phonons or spin–orbit coupling", "program": "dft", "known_error": "In our tests on 54 crystals with direct gaps over 1.2 eV, it missed the refractive index measured below the gap by 3% on average, while Abbe numbers were about a quarter too high, and absorption near the edge was often only half the measured."}, "notes": ["The onsets share the error of HSE06's gap. In our tests on 31 oxides and halides of Zn, Cd, Ga, In, Ge, Sn or Sb, HSE06's gap was nearly always narrower than the measured one, by 0.55 eV on average.", "The remaining notes are on the crystal's structure and ground state.", "The gap of an oxide of Zn, Cd, In or tetravalent Sn in r²SCAN is often half the real one."], "values": {"refractive_index_at_long_wavelengths": 1.66, "electronic_permittivity": 2.76, "refractive_index_at_589_nm": 1.69, "refractive_index_at_589_nm_by_polarisation": {"along b": 1.67, "at 15° from a": 1.68, "at 42° from c": 1.71}, "birefringence_at_long_wavelengths": 0.037, "birefringence_at_589_nm": 0.04, "abbe_number": 39, "onset_of_direct_absorption_at_1_per_μm_eV": 3.99, "onset_above_band_gap_eV": 0.22, "onset_of_direct_absorption_at_10_per_μm_eV": 5.61, "direct_absorption_at_589_nm_per_μm": 0, "efficiency_of_an_ideal_solar_cell_0.5_μm_thick_by_direct_absorption_percent": 0.0}, "structure": {"cell": {"a": 14.137, "b": 8.194, "c": 9.791, "beta": 116.81}, "sites": [["Zn", "4c", 0.0831, 0, 0.339], ["Zn", "4c", 0.0826, 0.5404, 0.8575], ["Zn", "4c", 0.1043, 0.3144, 0.1672], ["Zn", "4c", 0.1268, 0.7191, 0.1604], ["Zn", "4c", 0.1328, 0.1922, 0.7035], ["Zn", "4c", 0.1443, 0.8378, 0.6699], ["B", "2a", 0, 0.0132, 0], ["B", "2b", 0, 0.6026, 0.5], ["B", "4c", 0.2381, 0.2656, 0.5046], ["B", "4c", 0.2382, 0.2805, 0.0033], ["O", "2a", 0, 0.1814, 0], ["O", "4c", 0.0544, 0.0069, 0.6705], ["O", "4c", 0.0583, 0.5293, 0.1793], ["O", "4c", 0.06, 0.9305, 0.1338], ["O", "4c", 0.07, 0.6076, 0.6373], ["O", "4c", 0.1552, 0.2115, 0.3722], ["O", "4c", 0.1575, 0.3386, 0.8689], ["O", "4c", 0.1756, 0.8433, 0.497], ["O", "4c", 0.1808, 0.6936, 0.0039], ["O", "4c", 0.2342, 0.3073, 0.1382], ["O", "4c", 0.2388, 0.2456, 0.6445]], "relaxed_in": "r²SCAN", "starting_structure": "a calculated one from the Alexandria database"}, "ground_state": {"method": "r²SCAN", "program": "dft", "energy_above_hull_meV_per_atom": 120, "magnetic_order": "none"}, "notes_on_the_results": {"notes": ["Every transition is moved up by 1.31 eV, which makes the least direct gap 3.77 eV, as in HSE06. That is also its band gap.", "The transition across r²SCAN's least direct gap, at Γ, is weak: its Kane energy 2|p|²/m is 0.03 eV, as a mean over polarisations. No transition at that point up to 3.0 eV higher has a mean Kane energy of 1 eV.", "Some polarisation reaches 1 per μm at 3.93 eV, and at 4.52 eV all of them do, a spread of 0.59 eV. The first polarisation lies nearly perpendicular to the ab plane and the last at 13° from a, 82° apart."]}, "run_times": {"this_property": ["HSE06 single point with band energies (39 atoms, 3×3×3 k-mesh, bands at 5 k-points): 1.9 min on 32 vCPUs (Intel Xeon).", "r²SCAN single point with independent-particle optics (39 atoms, 36 k-points, 255 bands, k·p interpolation between the k-points): 47 s on 16 vCPUs (AMD EPYC).", "r²SCAN single point with independent-particle optics (39 atoms, 36 k-points, 1 k-point for the optics, 54 empty bands): 23 s on 16 vCPUs (AMD EPYC).", "Together these used 79 vCPU-minutes."]}}